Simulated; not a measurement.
{"step": "HI* → H* + I*", "covered_by": "(MeCp)*, 3 in the cell, or 1.9 a nm²", "abbreviations": {"MeCp": "methylcyclopentadienyl, C6H7"}, "face": "Rh(111)", "about": "Part of a network of reactions for the thermal atomic layer deposition of Rh on itself. The slab was cut from the crystal at rev-vdW-DF2's lattice (a = 3.811 Å), and is 6.6 Å thick, with its lowest 50% of atoms held. In rev-vdW-DF2's tests of this slab with Cl, CO and an adatom, a finer k-mesh than the energies' moved an energy of adsorption by up to 0.01 eV (0.6%), a wider cell (where the site was the same) by 0.04 eV (2.1%), and more held layers by 0.06 eV (3.0%), where the percentages are of those energies' mean size. The clean slab has no moment in rev-vdW-DF2, but r²SCAN+rVV10 has a magnetic state that is 3 meV an atom lower, which isn't used.", "method": "Plane-wave PAW DFT in our DFT code. rev-vdW-DF2 made the structures and vibrations, from starts that learned potentials proposed, and r²SCAN+rVV10, optB88-vdW and RPBE are single points on those structures. optB88-vdW is close kin to rev-vdW-DF2, so their agreement shows little. RPBE has no dispersion, so it binds large fragments too weakly, to the slab and to each other. A star marks what is adsorbed. Energies are electronic, with no zero-point energy unless they say so. PET-MAD ran with D3 dispersion. The slab is Rh100, with its lowest 50 atoms held, in a cell of 1.57 nm² by 25 Å, with a dipole correction. Its k-mesh is 2×2 shifted for structures and 3×3 for energies, which are extrapolated from a Gaussian smearing of 0.2 eV. Each energy had a search for lower electronic states. rev-vdW-DF2's also tested for a magnet, and the other methods have spin only where it found one. In a bond or a structure the slab's atoms are marked (s) and the layer's (l), and z is from the slab's highest atom under the layer alone. Atoms count as bonded within 1.22 times the sum of their covalent radii plus 0.1 Å, and hollows of different stacking aren't told apart. Wavenumbers are with the slab held still, so by the reduced mass the stretch of a bond to one of its atoms is too low, by up to about half where that atom is much the lighter. The layer is held still too, so the stretch of a heavy atom's bond to one of its light atoms can be several times too low. The layer's copies are spectators, and whatever the equation names is added to them. Every structure has that same count, which stay whole on the slab but are arranged anew, and its energy is taken against the layer alone, as its own search arranged it, which needn't be the lowest way. What is added can squeeze the spectators into the rest of a small cell, which can cost more than on a wide face at this coverage. Only a metal atom that is added, bare or in a complex, may bond to spectators, and not if one of its ligands is their like. Any other bond to one counts as another species, and so as another step. Whether such a layer would form, or last at a process's temperature, isn't tested here. Each reactant and product is at its lowest found, in a cell of its own with the whole layer.", "the_layer_alone_in_rev-vdW-DF2": {"copies_by_their_bonds": {"C to 1 Rh (×5)": 3}}, "search": "The learned potential PET-MAD began 18 scans and 40 guesses with the bonds half made, tried tops in 80 further arrangements of the spectators, and refined the lowest. DFT tried 2 of its lowest paths, and a lower one may exist. Moves between sites, of the spectators too, are taken to be faster than the step.", "known_errors": ["Against 15 barriers of small molecules on Ru, Rh, Ir and NiAl, derived from measurements (three are those of functionals that match molecular beams, one of them RPBE), the mean absolute error was 0.41 eV (46% of the mean size) in rev-vdW-DF2, 0.50 (55%) in r²SCAN+rVV10, 0.35 (39%) in optB88-vdW and 0.16 (18%) in RPBE. On average rev-vdW-DF2 put the 7 from the gas 0.56 eV (77%) too low, the 5 splittings on the surface 0.29 eV (31%) too low and the 3 recombinations 0.28 eV (22%) too high. In rev-vdW-DF2, 29 differences between them of over 0.2 eV (0.87 on average) were 58% off, and 86% had the right sign. So rev-vdW-DF2 missed our pass mark (0.2 eV and 25%, with differences under 50% off and 85% right in sign). RPBE met it. Trends between faces are barely tested. No measured case had a halogen, a precursor or a large ligand, or was on Mo or a silicide.", "That check is of clean faces. Among spectators only two values were checked, water's binding among O on Ru and CO's barrier to burning among O on Rh (with 0.44 of a layer, against the measured 0.5), and the mean absolute error was 0.18 eV (20% of the mean size) in rev-vdW-DF2, 0.33 (37%) in r²SCAN+rVV10, 0.18 (21%) in optB88-vdW and 0.27 (30%) in RPBE. These are too few for a pass.", "A lower arrangement may exist. A fragment that is no step's reactant has seldom had such a start.", "Of 161 random states and tops on covered faces, a search twice as long from another seed found one lower by over 0.1 eV for 29 (18%), by 1.12 eV at most, and only a higher one for 25. It found one for 1 of the 2 that had none.", "In 14 random cases with no spin in the narrower cells, VASP's r²SCAN+rVV10 gave the saddles' heights over their two ends within 0.008 eV of this program's on average (1.0% of their mean size), and 0.04 eV at worst."], "outcome": "The top is a saddle that was converged on DFT's forces, with a negative curvature along its mode. DFT relaxations from its two sides gave the structures before and after it. Those could stop at 0.05 eV/Å, so either may be a shelf and no true minimum. The saddle's mode hardly changes the reacting I–H distance, so it's mainly another motion, such as a turn, a slide or an approach to the slab.", "top_above_the_reactants_eV": {"covered": {"rev-vdW-DF2": 0.1, "r²SCAN+rVV10": 0.1, "optB88-vdW": 0.18, "RPBE": 0.15, "range": "0.08 eV, 60% of their mean size (0.08 eV without RPBE)"}}, "top_above_the_free_molecule_eV": {"covered": {"rev-vdW-DF2": -0.64, "r²SCAN+rVV10": -0.77, "optB88-vdW": -0.62, "RPBE": 0.16, "range": "0.93 eV, 170% of their mean size (0.15 eV without RPBE)", "signs": "differ, but only by RPBE's"}}, "top_above_the_products_eV": {"covered": {"rev-vdW-DF2": 2.07, "r²SCAN+rVV10": 2.29, "optB88-vdW": 2.04, "RPBE": 1.99, "range": "0.30 eV, 14% of their mean size (0.25 eV without RPBE)"}}, "reaction_energy_eV": {"covered": {"rev-vdW-DF2": -1.97, "r²SCAN+rVV10": -2.19, "optB88-vdW": -1.86, "RPBE": -1.84, "range": "0.35 eV, 18% of their mean size (0.33 eV without RPBE)", "signs": "agree"}, "clean": {"rev-vdW-DF2": -2.03, "r²SCAN+rVV10": -2.27, "optB88-vdW": -1.93, "RPBE": -1.83}}, "rates": {"about": "By transition-state theory, at kT/h over the highest in free energy of the top and the two sides, with no tunnelling, diffusion or count of equivalent paths. Where two fragments meet, a constant is per site, and is to be multiplied by both coverages. The adsorbate's atoms vibrate harmonically on a rigid slab, with imaginary modes and those under 50 cm⁻¹ raised to that, which understates the entropy of what is loosely bound. They leave out the layer's own vibrations and the entropy of its arrangements.", "°C": [200, 300, 400], "forward": {"rev-vdW-DF2_zero_point_change_to_the_top_eV": -0.02, "rev-vdW-DF2_prefactor_over_the_top_at_300_°C_per_s": "4.4e+12", "log10_rate_constant_per_s": {"rev-vdW-DF2": [11.8, 11.9, 12.1], "r²SCAN+rVV10": [11.7, 11.9, 12.0], "optB88-vdW": [10.9, 11.2, 11.4], "RPBE": [11.2, 11.5, 11.7], "range": [0.9, 0.7, 0.7], "range_without_RPBE": [0.9, 0.7, 0.7]}}, "backward": {"rev-vdW-DF2_zero_point_change_to_the_top_eV": -0.06, "rev-vdW-DF2_prefactor_over_the_top_at_300_°C_per_s": "1.6e+13", "log10_rate_constant_per_s": {"rev-vdW-DF2": [-8.3, -4.5, -1.8], "r²SCAN+rVV10": [-10.7, -6.4, -3.5], "optB88-vdW": [-8.0, -4.2, -1.6], "RPBE": [-7.5, -3.8, -1.2], "range": [3.2, 2.6, 2.3], "range_without_RPBE": [2.7, 2.2, 1.9]}}, "from_the_gas": {"about": "Of an ideal gas that is trapped at every collision, and then either leaves or takes this step, on 15 sites a nm². It assumes a free way to where the path begins, which may be a ready hole in the layer, so the real chance may be orders of magnitude lower.", "collisions_per_site_and_s_at_10_Pa": [7100.0, 6500.0, 6000.0], "log10_chance_per_collision_if_the_way_in_is_free": {"rev-vdW-DF2": [0.0, 0.0, 0.0], "r²SCAN+rVV10": [0.0, 0.0, 0.0], "optB88-vdW": [0.0, 0.0, 0.0], "RPBE": [-4.0, -3.6, -3.3], "range": [4.0, 3.6, 3.3], "range_without_RPBE": [0.0, 0.0, 0.0]}}}, "in_rev-vdW-DF2": {"apart": {"HI*": "H to 1 Rh", "H*": "H to 3 Rh", "I*": "I to 3 Rh"}, "along_the_path": {"before": {"eV_against_the_top_on_the_structures_mesh": -0.05, "parting_I1–H2_Å": 1.75, "bonded": "I to 3 Rh"}, "top": {"eV_against_the_top_on_the_structures_mesh": 0.0, "parting_I1–H2_Å": 1.77, "bonded": "I to 3 Rh"}, "after": {"eV_against_the_top_on_the_structures_mesh": -1.94, "parting_I1–H2_Å": 3.24, "bonded": "I to 3 Rh; H to 3 Rh"}}, "at_the_top": {"bonds_to_the_slab_Å": {"I1–Rh(s)": [2.65, 2.66, 2.95]}, "own_bonds_Å": {"I1–H2": 1.77}, "bader_charge_e": 0.08, "bader_charges_e": {"I1": 0.2, "H2": -0.12}, "work_function_eV": {"the_layer_alone": 3.85, "with_it": 3.76}, "wavenumbers_cm-1": "437i 44 63 107 370 1312", "to_the_nearest_spectators_Å": ["H2–H(l) 2.32", "H2–H(l) 2.76", "I1–H(l) 3.66"], "structure_Å": "I1 0.00 0.00 2.05; H2 -1.45 0.97 2.35; Rh(s) -1.05 -1.00 -0.18; Rh(s) 1.68 -0.98 -0.17; Rh(s) 0.31 1.38 -0.18; H(l) -3.72 1.48 2.37; H(l) -2.38 3.57 2.45; H(l) 1.28 3.41 2.42"}}, "notes": ["On the clean face's lowest proposed path DFT found no saddle, as it only falls towards the products, so there is no top to compare.", "Some of the clean face's values are from a cell of another width."], "doubts": ["The barrier to getting through the layer from the gas has no estimate here, and may be what limits this step.", "Some of these results are doubtful; see the notes after them."], "notes_on_the_results": {"doubts": ["HI* has no bond to the surface, but a Bader charge of -0.43 e in rev-vdW-DF2. The energy of such a transfer of charge depends on the cell's area, and these functionals tend to overstate it.", "In rev-vdW-DF2 1 of 2 starts of HI* on the clean face didn't stay as they were. The lowest of those became H* + I*, 1.99 eV below the given state, which may be short-lived."]}, "run_times": ["a search for a fragment's layers with the learned potential PET-MAD (191 atoms): 3,828 s on 16 vCPUs (AMD EPYC).", "anneals by molecular dynamics, and relaxations with a learned potential, and not DFT (139 atoms): 109 s on one shared H100.", "relaxations with a learned potential, and not DFT (139 atoms): 2 s on one shared H100.", "rev-vdW-DF2 relaxation of a slab in our DFT code, 5 runs (139 atoms): 261 to 691 s each on 16 vCPUs (AMD EPYC, Intel Xeon).", "a run of our DFT code that needed more memory (139 atoms): 1,418 s on 16 vCPUs (AMD EPYC).", "rev-vdW-DF2 single point on a slab in our DFT code, with a search for lower electronic states (139 atoms): 635 s on 32 vCPUs (AMD EPYC).", "a search for a fragment's poses with the learned potential PET-MAD (102 atoms): 265 s on 16 vCPUs (Intel Xeon).", "a search for a step's saddles with the learned potential PET-MAD, 2 runs (102 to 141 atoms): 1,534 to 2,678 s each on 16 vCPUs (Intel Xeon).", "a search for a fragment's poses among spectators with the learned potential PET-MAD (141 atoms): 579 s on 16 vCPUs (AMD EPYC).", "rev-vdW-DF2 search for a saddle and its ends in our DFT code, with the learned potential PET-MAD choosing the steps, 3 runs (141 atoms): 421 to 4,035 s each on 16 vCPUs (AMD EPYC, Intel Xeon).", "rev-vdW-DF2 single point on a slab in our DFT code, with a search for lower electronic states, 3 runs (139 to 141 atoms): 92 to 1,276 s each on 16 vCPUs (AMD EPYC, Intel Xeon).", "r²SCAN+rVV10 single point on a slab in our DFT code, with a search for lower electronic states, 2 runs (139 to 141 atoms): 481 to 1,041 s each on 16 vCPUs (AMD EPYC, Intel Xeon).", "optB88-vdW single point on a slab in our DFT code, with a search for lower electronic states, 2 runs (139 to 141 atoms): 254 to 456 s each on 16 vCPUs (Intel Xeon).", "RPBE single point on a slab in our DFT code, with a search for lower electronic states, 2 runs (139 to 141 atoms): 117 to 245 s each on 16 vCPUs (AMD EPYC, Intel Xeon).", "rev-vdW-DF2 force constants of an adsorbate by finite differences in our DFT code (141 atoms): 776 s on 16 vCPUs (Intel Xeon)."]}